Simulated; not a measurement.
{"formula": "SrHfO3", "space_group": "Cmcm", "property": "large polarons", "method": {"name": "r²SCAN, by Fröhlich's model and Feynman's solution of it, from the band masses, the Born charges and the vibrations at Γ", "program": "dft", "known_error": "In our tests on six simple semiconductors and halides, the electrons' coupling lay within 20% of the value that follows from measurements in five (listed by Devreese, arXiv:cond-mat/0004497) and was half of it in CuCl (whose measured phonon we took from memory), and holes, edges of d or f bands and compounds of Pb, Bi or Po weren't tested."}, "notes": ["Spin–orbit coupling is left out. Where the edge is made of the p, d or f levels of Hf, it can change a mass severalfold, and the other values change with the mass.", "Masses are in electron masses, at the polar phonons' energy from each band edge, and α is the Fröhlich coupling. The model leaves out short-range forces, which can trap a carrier whatever its α.", "Here k is in the reciprocal vectors of the cell that is given.", "The remaining notes are on the crystal's structure and ground state.", "The gap in r²SCAN is typically 20 to 30% too narrow, by our tests."], "caution": "Some of these results are doubtful; see the notes after them.", "structure": {"cell": {"a": 8.131, "b": 8.225, "c": 8.182}, "sites": [["Sr", "4c", 0, 0.0065, 0.25], ["Sr", "4c", 0, 0.5101, 0.25], ["Hf", "8d", 0.25, 0.25, 0], ["O", "8e", 0.2143, 0, 0], ["O", "8f", 0, 0.2833, 0.0434], ["O", "8g", 0.2053, 0.746, 0.25]], "relaxed_in": "r²SCAN", "starting_structure": "a calculated one from the Materials Project"}, "values": {"electron_frohlich_coupling": null, "electron_polaron_binding_meV": null, "electron_polaron_mass_m_e": null, "hole_frohlich_coupling": null, "hole_polaron_binding_meV": null, "hole_polaron_mass_m_e": null, "mean_longitudinal_polar_phonon_meV": null}, "ground_state": {"method": "r²SCAN", "program": "dft", "energy_above_hull_meV_per_atom": 0, "magnetic_order": "none"}, "notes_on_the_results": {"notes": ["A vibration at Γ is imaginary, at 77i cm⁻¹, so the crystal would distort. That vibration's kinetic energy is 78% O and 22% Sr.", "ε∞ is 4.08. What follows is for the undistorted crystal, and leaves out any vibration that stays imaginary with the long wave's own field. By the others, 1/ε∞ − 1/ε₀, as a mean over directions, is 0.217. The longitudinal polar modes that screen most lie between 50 and 89 meV. Of all this, only ε∞ counts as a value.", "Electrons, at Γ: the conductivity mass is 0.59, and α uses ⟨√m⟩² = 0.67. Summed over the polar modes, α is 2.60, and with a mean phonon of 67 meV the length √(ħ/2mω) is 9.2 Å. The polaron is bound by 181 meV, and its mass is 1.1. With the band's anisotropy, the coupling is taken to add to the polaron's mass as α = 3.01 would in a round band. By direction and band, the masses run from about 0.43 to 2.1 or more, so one mass stands for them only roughly. None of these numbers for the electrons counts as a value, since the crystal would distort.", "Holes, at a point near k = (0.33, 0, 0): the conductivity mass is 2.1, and α uses ⟨√m⟩² = 2.6. Summed over the polar modes, α is 5.10, and with a mean phonon of 67 meV the length √(ħ/2mω) is 4.7 Å. The polaron is bound by 369 meV, and its mass is 18. With the band's anisotropy, the coupling is taken to add to the polaron's mass as α = 6.36 would in a round band. By direction and band, the masses run from about 1.3 to 13 or more, so one mass stands for them only roughly. The polaron's mass is unsure, since at so strong a coupling it rises steeply with any error in α, and the carrier may trap itself. None of these numbers for the holes counts as a value, since the crystal would distort."]}, "run_times": {"this_property": ["r²SCAN DFPT Γ-point phonons, permittivity and Born charges with their ground state (20 atoms, 32 k-points, 144-point k-mesh for the field's response in a reduced basis): 4.7 min on 16 vCPUs (AMD EPYC).", "r²SCAN single point with band energies, 2 runs (20 atoms, 32 k-points): 10 s (bands at 56 k-points) and 10 s (bands at 99 k-points) on 16 vCPUs (AMD EPYC).", "r²SCAN single point with band energies (20 atoms, 32 k-points, bands at 1 k-point): 6 s on 4 vCPUs (AMD EPYC).", "Together these used 80 vCPU-minutes."]}}